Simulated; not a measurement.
{"formula": "ZnHfN2", "space_group": "I-42d", "property": "Bader charges", "method": {"name": "r²SCAN, with Bader's analysis of the density", "program": "our DFT code", "known_error": "In our tests on over 100 crystals, our DFT code's and VASP's mean charges of an element differed by 0.01 e in the median, and by about 0.3 e at most, in perchlorates, where our DFT code's match a calculation with all the electrons."}, "notes": ["A Bader charge is not an oxidation state: in a salt it's usually smaller, and in an alloy it also counts how the atoms share the space.", "Our own script averages the atoms' charges, and gives any maximum of the density on a bond between two like atoms of a non-metal or metalloid to those atoms.", "The values leave out spin–orbit coupling.", "The remaining notes are on the crystal's structure and ground state.", "The gap in r²SCAN is typically 20 to 30% too narrow, by our tests."], "structure": {"cell": {"a": 4.701, "c": 9.727}, "sites": [["Zn", "4a", 0, 0, 0], ["Hf", "4b", 0, 0, 0.5], ["N", "8d", 0.2535, 0.25, 0.125]], "relaxed_in": "r²SCAN", "starting_structure": "a calculated one from the Alexandria database"}, "values": {"mean_charges_e": {"Zn": 1.08, "Hf": 2.3, "N": -1.69}, "mean_basin_volumes_Å3": {"Zn": 11.3, "Hf": 12.4, "N": 15.0}}, "ground_state": {"method": "r²SCAN", "program": "our DFT code", "energy_above_hull_meV_per_atom": 86, "magnetic_order": "none"}, "notes_on_the_results": {"notes": ["The remaining notes are on the crystal's structure and ground state.", "The crystal lies 86 meV per atom above another structure of this formula, one from the Materials Project in space group P3m1."]}, "run_times": {"this_property": ["Our DFT code, r²SCAN single point with Bader charges (8 atoms, 400 k-points): 19 s on 4 vCPUs (AMD EPYC)."]}}